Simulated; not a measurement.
{"formula": "MnSnO4", "space_group": "I4_1md", "property": "band gap", "method": {"name": "HSE06, without phonons or spin–orbit coupling, but for the values that name the coupling", "program": "dft", "known_error": "In our tests on 44 magnetic insulators of 3d metals, HSE06 missed the measured gap, mostly an edge of absorption, by 0.7 eV on average, and was usually too wide."}, "notes": ["Whether the gap is direct is judged in the zone of the magnetic cell, which is twice as large as the crystal's primitive cell and folds its bands.", "That is with the moments along c, and is only an estimate, since a magnet's band edges may be other states in the two methods.", "The remaining notes are on the crystal's structure and ground state.", "r²SCAN+U can choose the wrong magnetic order, or give one to a crystal that really has none."], "values": {"band_gap_eV": 2.4, "gap_type": "indirect", "least_direct_gap_eV": 2.57, "band_gap_with_spin_orbit_eV": 2.4, "sizes_of_the_largest_moments_within_atomic_spheres_μB": {"Mn": 2.64}}, "structure": {"cell": {"a": 6.478, "c": 6.119}, "sites": [["Mn", "4a", 0, 0, 0], ["Sn", "4a", 0, 0, 0.4963], ["O", "8b", 0, 0.303, 0.0107], ["O", "8b", 0, 0.3102, 0.4804]], "relaxed_in": "r²SCAN+U (U = 1.7 eV on Mn)", "starting_structure": "a calculated one from the Alexandria database"}, "ground_state": {"method": "r²SCAN+U", "program": "dft", "energy_above_hull_meV_per_atom": 65, "band_gap_eV": 1.26, "band_gap_with_spin_orbit_eV": 1.26, "magnetic_order": "antiferromagnetic"}, "notes_on_the_results": {"notes": ["Spin–orbit coupling doesn't change the gap in r²SCAN+U on this structure, and so is taken not to change HSE06's.", "The remaining notes are on the crystal's structure and ground state.", "The crystal lies 65 meV per atom above another structure of this formula, one from our own calculations in space group Pbcn."]}, "run_times": {"this_property": ["HSE06 single point with band energies (24 atoms, 30 k-points, bands at 4 k-points, spin-polarised): 59 s on 16 vCPUs (AMD EPYC)."]}}